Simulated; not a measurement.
{"formula": "Ti2MnIr2AuGa2", "space_group": "Pmm2", "property": "relaxed structure and formation energy", "method": {"name": "r²SCAN", "program": "dft", "known_error": "On magnetic metals in our tests, it missed measured formation enthalpies by 0.08 eV per atom and volumes by 2% on average. Its competing phases and elements may have used any of our builds. Put on one zero, their energies agreed within 0.13 meV per atom in nine of ten, but about one magnetic run in fifty ended in another state."}, "notes": ["A learned potential took the relaxation's first steps, and DFT finished it. No distortion of lower symmetry was looked for, except any that an order of spins or orbitals brings, so the crystal may be unstable against one.", "The values with spin–orbit coupling rest on a further run, with no atom moved and the spins started along c. All the others leave it out.", "The hull is built from a list of measured and predicted phases of these elements, in the same method. Most of those were relaxed by a learned potential and then loosely by DFT, which in a few left the potential's cell as it was.", "In our tests the cohesive energies of 22 transition metals missed by 0.4 eV per atom on average, and a compound carries its elements' errors in proportion.", "The states at the Fermi level are averaged over about 0.1 eV.", "A label such as Ti1 counts that element's sites, in the structure's order.", "Our list of phases has no other structure of this formula, so none was compared.", "r²SCAN can give a metal moments that are too large, or that the real one lacks, and can choose the wrong order."], "structure": {"cell": {"a": 3.867, "b": 4.108, "c": 7.446}, "sites": [["Ti", "1a", 0, 0, 0], ["Ti", "1d", 0.5, 0.5, 0.492], ["Mn", "1b", 0, 0.5, 0.2498], ["Ir", "1b", 0, 0.5, 0.7698], ["Ir", "1c", 0.5, 0, 0.2302], ["Au", "1c", 0.5, 0, 0.7313], ["Ga", "1a", 0, 0, 0.4746], ["Ga", "1d", 0.5, 0.5, 0.0088]], "relaxed_in": "r²SCAN", "before_relaxation": {"source": "a calculated one from the Open Quantum Materials Database", "space_group": "P-4m2", "cell": {"a": 4.278, "c": 6.393}, "sites": [["Ti", "2g", 0, 0.5, 0.2305], ["Mn", "1a", 0, 0, 0], ["Ir", "1b", 0.5, 0.5, 0], ["Ir", "1d", 0, 0, 0.5], ["Au", "1c", 0.5, 0.5, 0.5], ["Ga", "2g", 0, 0.5, 0.7625]]}}, "values": {"formation_energy_eV_per_atom": -0.585, "energy_above_hull_meV_per_atom": 150, "cohesive_energy_eV_per_atom": 5.08, "band_gap_eV": 0.0, "states_at_fermi_level_per_eV_per_atom": 0.24, "unenhanced_sommerfeld_coefficient_mJ_per_K2_per_mol_of_atoms": 0.56, "density_g_per_cm3": 12.23, "volume_Å3_per_atom": 14.79, "magnetic_order": "antiferromagnetic", "kind_of_order_is_decided_in_this_method": true, "net_moment_μB_per_formula_unit": 0.0, "formation_energy_with_spin_orbit_eV_per_atom": -0.586, "band_gap_with_spin_orbit_eV": 0.0, "states_at_fermi_level_with_spin_orbit_per_eV_per_atom": 0.25, "dimensions_of_bonding": 3, "is_polar": true, "nearest_neighbours_Å": {"Ti–Ir": 2.58, "Ir–Ga": 2.63, "Mn–Ga": 2.64, "Ti–Mn": 2.64, "Au–Ga": 2.72}, "neighbours": {"Ti1": "4 Ir (2 at 2.58 and 2 at 2.68 Å), 2 Mn at 2.77 Å, 2 Au at 2.78 Å and 4 Ga at 2.82 Å [cuboctahedron]", "Ti2": "2 Mn at 2.64 Å, 2 Au at 2.72 Å, 4 Ga at 2.82 Å and 4 Ir at 2.83 Å [cuboctahedron]", "Mn": "4 Ga (2 at 2.64 and 2 at 2.65 Å), 4 Ti (2 at 2.64 and 2 at 2.77 Å) and 4 Ir at 2.82 Å [cuboctahedron]", "Ir1": "4 Ga (2 at 2.63 and 2 at 3.01 Å), 4 Ti (2 at 2.68 and 2 at 2.83 Å) and 4 Au at 2.84 Å [cuboctahedron]", "Ir2": "4 Ti (2 at 2.58 and 2 at 2.83 Å), 4 Ga (2 at 2.63 and 2 at 2.65 Å) and 4 Mn at 2.82 Å [cuboctahedron]", "Au": "4 Ga (2 at 2.72 and 2 at 2.91 Å), 4 Ti (2 at 2.72 and 2 at 2.78 Å) and 4 Ir at 2.84 Å [cuboctahedron]", "Ga1": "2 Mn at 2.65 Å, 4 Ir (2 at 2.65 and 2 at 3.01 Å), 2 Au at 2.72 Å and 4 Ti at 2.82 Å [cuboctahedron]", "Ga2": "4 Ir at 2.63 Å, 2 Mn at 2.64 Å, 4 Ti at 2.82 Å and 2 Au at 2.91 Å [cuboctahedron]"}, "shortest_distances_of_other_pairs_Å": {"Ti–Ti": 3.87, "Mn–Mn": 3.87, "Ir–Ir": 3.87, "Au–Au": 3.87, "Ga–Ga": 3.87}, "lowest_mixture_of_other_formulas": [{"formula": "TiIrGa", "space_group": "P-62m", "share_of_atoms": 0.75, "formation_energy_eV_per_atom": -0.865, "structure_is_from": "Alexandria"}, {"formula": "MnAu", "space_group": "P4/mmm", "share_of_atoms": 0.25, "formation_energy_eV_per_atom": -0.345, "structure_is_from": "the Materials Project"}], "energy_above_that_mixture_meV_per_atom": 150}, "notes_on_the_results": {"notes": ["The crystal's relaxation began in space group P-4m2 with 8 atoms in the primitive cell, and didn't keep that symmetry.", "The formation energy is relative to ω-Ti (lower in r²SCAN than its usual form), antiferromagnetic δ-Mn (lower in r²SCAN than its usual form), fcc Ir, fcc Au and α-Ga.", "Its electrons could fill whole bands, but these overlap the next by at least 0.73 eV."]}, "run_times": {"relaxation_and_ground_state": ["The learned potential PET-OMat, first guess at the structure, which DFT may not use (8 atoms): 7 s on 4 vCPUs (Intel Xeon).", "r²SCAN single point, 3 runs (8 atoms, spin-polarised): from 50 s (256 k-points, light settings) to 64 s (72 k-points) on 4 vCPUs, summing to 2.9 min.", "r²SCAN relaxation, 5 runs (spin-polarised): from 14 s (8 atoms, 405 k-points, 5 steps) to 71 s (16 atoms, 168 k-points, 11 steps) on 16 vCPUs (AMD EPYC), summing to 3.0 min.", "r²SCAN relaxation, 2 runs (8 atoms): 58 s (360 k-points, 3 steps) and 1.9 min (405 k-points, 10 steps) on 4 vCPUs (Intel Xeon).", "r²SCAN single point, 11 runs: from 11 s (8 atoms, 294 k-points, light settings) to 62 s (8 atoms, 384 k-points, spin-polarised, light settings) on 4 vCPUs, summing to 5.9 min.", "r²SCAN single point, 6 runs (16 atoms, spin-polarised): from 13 s (150 k-points, light settings) to 46 s (396 k-points) on 16 vCPUs (AMD EPYC), summing to 2.6 min.", "r²SCAN single point with band energies (16 atoms, 396 k-points, bands at 164 k-points, spin-polarised): 70 s on 16 vCPUs (AMD EPYC).", "r²SCAN single point with density of states (16 atoms, 80 k-points, 640-point k-mesh for the density of states, spin-polarised): 26 s on 16 vCPUs (AMD EPYC).", "r²SCAN+SOC single point with density of states (16 atoms, 80 k-points, 640-point k-mesh for the density of states): 70 s on 16 vCPUs (AMD EPYC).", "Together these used 3.0 vCPU-hours."]}}